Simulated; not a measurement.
{"title": "Selective deposition: binding and first reactions of RuCp₂ [bis(cyclopentadienyl)ruthenium] on W(110), with half a layer of O in threefold hollows (2×1)", "notation": "A star marks what is bound to the surface. Cp is cyclopentadienyl.", "series": [{"series": "Selective deposition: RuCp₂ [bis(cyclopentadienyl)ruthenium] on each surface", "what_changes": "the surface"}, {"series": "Selective deposition: each precursor on W(110), with half a layer of O in threefold hollows (2×1)", "what_changes": "the precursor"}], "method": {"slab": "The slab was cut from the bulk crystal, with 4 atomic layers. The lowest 2 are held at the bulk's places. For this record DFT relaxed all but the 32 held atoms of the slab's 72 (W₆₄O₈), in a periodic cell of 10.95 by 10.95 Å at 109° (1.13 nm²) that is 27.5 Å high.", "dft": "Plane-wave PAW DFT, with a cutoff of 540 eV (around which the plane waves fade out), a 3×3 mesh of k-points centred on Γ, Gaussian smearing of 0.2 eV and a dipole correction. Each gas is one molecule in a box, at the same cutoff. Structures were converged on r²SCAN+rVV10's own forces, to 0.03 eV/Å unless a doubt says otherwise, by our optimiser, in which a learned potential only chooses the next point. Each energy is then a single point with a search for lower electronic states, magnetic ones included. The values in optB88-vdW, rev-vdW-DF2 and RPBE are such single points on r²SCAN+rVV10's structures, and not those methods' own minima or saddles. RPBE has no dispersion term, so can put a state that dispersion binds, as it does a large adsorbed molecule, far too high.", "search_for_poses": "Poses of the whole molecule were proposed by the learned potential PET-MAD-S 1.6.0 and another learned potential, from 240 starts and by brief heating. DFT relaxed 7 of the lowest. The bound state is the lowest that stayed whole, of those and of the reactions' own starts, and a lower one may exist.", "search_for_reactions": "The sorts of reaction were chosen by rule, from the molecule's groups and the face's sites. Each was searched with the potential PET-MAD (PET-MAD-S 1.6, learned from r²SCAN without spin), with D3(BJ) added, from many docked starts at a few sites of each kind and from the lowest poses, by climbing from half-made bonds and by driving them. DFT followed the likeliest paths of the likeliest sorts, going by their tops and by how firmly their products are held. A product is its own path's, and a lower one may lie at another site. A saddle has a negative curvature in DFT, and was followed down on both sides. No barrier was searched for between the gas, the bound state and a path's own start. A lower path, or another reaction altogether, may exist.", "warnings": "The optimiser's points go through the program's interface for dynamics, which can warn of a trajectory's energy whenever the search jumps to an unrelated structure. A real change of electronic state at a given structure shows against its single point, and is then listed as a doubt.", "states": "All of these are r²SCAN+rVV10's, unless a key names another method. An atom's number is its place in the cell, and a bonded neighbour is any atom within about 1.3 times the sum of the covalent radii, which at a saddle can be a mere contact. Energies count from the surface before the step, with any arriving gas far away. An imaginary wavenumber is from DFT's curvature along a direction that the optimiser's model gave, so its size is a lower limit. Where a molecule has no bound empty level, its LUMO is a state of its box. A d band's centre is taken from 10 eV below the Fermi level to 5 eV above. The dipole is the whole cell's, and is positive where its positive end is on top. Lists of vibrations hold the other atoms still, and so can give a smaller imaginary one. Positions are those of the molecule and the atoms that hold it, with the vacuum along +z."}, "known_errors": ["This method's transition states missed our check against measurements: r²SCAN+rVV10 put 18 of 19, mostly of small molecules on silicon and metals, lower against the gas than experiments do, and was off by 0.38 eV on average (76% of their mean size, or 3.7 decades in a rate at 250 °C), and rev-vdW-DF2 by 0.30 eV (59%). A second check judged r²SCAN+rVV10's mean errors by pass marks that we fixed beforehand. Its measurements are mostly of small molecules, and its desorptions mostly of weakly bound ones, near 200 K. The 55 free-energy barriers to desorption from metals were 22% off, mostly too high, which passes, but is no better than guessing one value for all (rev-vdW-DF2 was 30% off, mostly too low, and misses). Without Au and Ag r²SCAN+rVV10's error is 32%, which would miss. The 31 on bare oxides and graphite were 18% off, which passes (rev-vdW-DF2 was 29% off, and misses). The 20 prefactors of desorption were 1.5 decades off, mostly too high, which only just passes, but is no better than guessing one value for all. The 16 free-energy barriers to a first reaction on metals were 26% off, mostly too low, which misses (rev-vdW-DF2 was 26% off, mostly too low, and misses). The 14 free-energy barriers to a layer's decomposition on metals were 51% off, mostly too high, which misses, and is no better than guessing one value for all (rev-vdW-DF2 was 50% off, and misses). The worst was four times too high, in a perfect layer that left its fragments no free site, and 3 more layers gave no value. The 10 chances that a precursor reacts at a collision were 4.2 decades off, too high in 8, which misses, and is no better than guessing one value for all (rev-vdW-DF2 was 4.0 decades off, too high in 8, and misses). About half of those references are our estimates from the dose that saturates a face, whereas the calculation is for its best site. The 12 chances that H₂ or CH₄ reacts at a collision with a metal were 1.6 decades off, too high in 12, which passes (rev-vdW-DF2 was 1.0 decades off, too high in 10, and passes). The 43 full layers' densities were 27% off, which misses. On metals the outcome was right for 42 of 43 molecules that react on heating, and 18 of 27 that leave whole, which misses. Another 5 of its slowest cases hadn't ended. No rate was checked for a precursor of Mo, Ru or Hf, on a native oxide, or for any precursor on a layer.", "In r²SCAN+rVV10, 39 bound states moved by 0.02 eV on average (1% of the binding), and by 0.2 eV at most. The tops of 34 fastest reactions moved by 0.11 eV (11% of the barrier): four were lower by 0.1 to 0.5 eV, and three were higher, the worst by 0.8 and 1.2 eV. Once a slower reaction's top fell by 0.5 eV, which made it the fastest. Both searches share their potentials and their rules for sites, so they can miss the same path.", "Outside the rates, energies are electronic ones, extrapolated to no smearing, with no zero-point, thermal or entropy terms and no spin–orbit coupling. They hold for this slab and coverage, and the slab's size wasn't varied for this case.", "The face is one ideal slab, without steps, defects or impurities other than any that its description names, and it carries one such molecule in each cell.", "These are calculated steps on ideal slabs, and no forecast of whether or where a film grows, even where the methods agree. A rule that we built on such steps called 22 of 50 published cases of selective deposition rightly (44%), where always saying “no selectivity” gets 25."], "binding": {"value": {"quantity": "adsorption energy, which is negative where it binds. With its sign turned it's the barrier to desorption, if none lies in the way of adsorption", "eV": {"r²SCAN+rVV10": -0.79, "optB88-vdW": -0.76, "rev-vdW-DF2": -0.62, "RPBE": 0.35}, "agreement": "The slab's 3 methods with dispersion agree on the sign, and span 0.17 eV, or 22% of r²SCAN+rVV10's value. RPBE, without dispersion, has the opposite sign to r²SCAN+rVV10."}, "relaxed_poses_above_the_lowest_in_r²SCAN+rVV10_eV": "0.00, 0.00, 0.00, 0.00, 0.01, 0.06, 0.71. These are the relaxations' own energies, before any search for a lower magnetic state.", "held_by": "no bond or hydrogen bond, going by distances", "shortest_distances_Å": {"its C to the face's W": 3.3}, "states": {"the surface alone": {"bonded_neighbours_Å": {"W58": "O70 2.04, 10 W at 2.63 to 3.19"}, "bader_charges_e": {"W58": 0.38}, "work_function_eV": 5.13, "d_band_centres_from_the_fermi_level_eV": {"W58": -0.55}, "dipole_e_Å": 0.0}, "the free molecule": {"bonded_neighbours_Å": {"Ru73": "10 C at 2.18 to 2.18", "C76": "H81 1.08, C77 1.43, C75 1.43, Ru73 2.18", "C77": "H82 1.08, C76 1.43, C78 1.43, Ru73 2.18"}, "bader_charges_e": {"Ru73": 0.66, "C76": -0.11, "C77": -0.11}, "homo_lumo_gap_eV": {"r²SCAN+rVV10": 4.29}}, "the bound molecule": {"bonded_neighbours_Å": {"W58": "O70 2.06, 10 W at 2.62 to 3.21", "Ru73": "10 C at 2.17 to 2.18", "C76": "H81 1.08, C75 1.43, C77 1.44, Ru73 2.18", "C77": "H82 1.08, C78 1.43, C76 1.44, Ru73 2.18"}, "bader_charges_e": {"W58": 0.41, "Ru73": 0.68, "C76": -0.16, "C77": -0.16, "sum over the atoms from the gas": 0.08}, "work_function_eV": 4.45, "dipole_e_Å": 0.42}}, "vibrations": {"method": "r²SCAN+rVV10, harmonic, with imaginary wavenumbers written as negative", "moving_atoms": "C10H10Ru", "zero_point_energy_less_the_reactants_eV": 0.02, "wavenumbers_per_cm": [3240, 3239, 3234, 3229, 3228, 3225, 3215, 3214, 3212, 3211, 1435, 1434, 1423, 1423, 1379, 1377, 1356, 1350, 1273, 1269, 1121, 1108, 1070, 1069, 1061, 1060, 1016, 1015, 1005, 1002, 904, 901, 893, 891, 863, 853, 848, 846, 841, 823, 822, 819, 816, 814, 604, 602, 593, 580, 458, 455, 395, 393, 380, 333, 153, 149, 70, 51, 41, 34, 22, 21, 12]}, "positions_Å": "W58 8.11 7.82 12.69; Ru73 7.34 7.32 17.89; C74 5.83 6.50 16.56; C75 7.08 5.88 16.28; C76 8.00 6.90 15.86; C77 7.29 8.15 15.87; C78 5.95 7.90 16.32; H79 4.93 5.98 16.87; H80 7.30 4.82 16.36; H81 9.04 6.76 15.61; H82 7.72 9.12 15.66; H83 5.17 8.63 16.42; C84 8.04 6.38 19.72; C85 6.81 7.06 19.98; C86 7.01 8.45 19.72; C87 8.37 8.63 19.30; C88 9.00 7.35 19.30; H89 8.22 5.32 19.83; H90 5.90 6.60 20.32; H91 6.27 9.23 19.83; H92 8.83 9.57 19.03; H93 10.03 7.15 19.03"}, "reactions": [{"sort": "scission of one of its C–H bonds on the face's metal atoms", "equation": "RuCp₂ → C₁₀H₉Ru* + H*, by C–H scission, on the face's metal atoms", "reacting_bonds": {"where_the_path's_search_began": "at a C bonded to two C, one H and one Ru, over one W atom", "bonds_to_break": ["C76–H81"], "pairs_that_the_search_drew_together": ["H81–W58", "C76–W58"]}, "outcome": "One saddle was found on the path.", "values": [{"quantity": "barrier, from the bound molecule to the highest saddle", "eV": {"r²SCAN+rVV10": 0.64, "optB88-vdW": 0.75, "rev-vdW-DF2": 0.67, "RPBE": 1.2}, "agreement": "The slab's 3 methods with dispersion span 0.11 eV, or 17% of r²SCAN+rVV10's value."}, {"quantity": "energy of the highest saddle, from the reactants apart", "eV": {"r²SCAN+rVV10": -0.15, "optB88-vdW": -0.01, "rev-vdW-DF2": 0.05, "RPBE": 1.54}, "agreement": "The slab's 3 methods with dispersion disagree on the sign, and span 0.20 eV, or 133% of r²SCAN+rVV10's value. RPBE, without dispersion, has the opposite sign to r²SCAN+rVV10."}, {"quantity": "reaction energy with all the products on the surface, from the reactants apart", "eV": {"r²SCAN+rVV10": -1.14, "optB88-vdW": -0.87, "rev-vdW-DF2": -0.83, "RPBE": 0.84}, "agreement": "The slab's 3 methods with dispersion agree on the sign, and span 0.31 eV, or 27% of r²SCAN+rVV10's value. RPBE, without dispersion, has the opposite sign to r²SCAN+rVV10."}], "states": [{"state": "the path's start", "is": "a minimum", "energy_eV": -0.79, "lengths_Å": {"C76–H81": 1.08, "H81–W58": 4.13, "C76–W58": 4.17}, "bonded_neighbours_Å": {"W58": "O70 2.05, 10 W at 2.63 to 3.19", "C76": "H81 1.08, C75 1.43, C77 1.43, Ru73 2.18", "H81": "C76 1.08"}, "bader_charges_e": {"W58": 0.38, "C76": -0.12, "H81": 0.06, "sum over the atoms from the gas": 0.08}, "work_function_eV": 4.46, "dipole_e_Å": 0.42}, {"state": "the saddle", "is": "a saddle", "energy_eV": -0.15, "lengths_Å": {"C76–H81": 1.46, "H81–W58": 1.85, "C76–W58": 2.29}, "imaginary_wavenumber_per_cm": 1051, "bonded_neighbours_Å": {"W58": "H81 1.85, O70 2.16, C76 2.29, 10 W at 2.59 to 3.27", "C76": "C75 1.46, C77 1.46, Ru73 2.25, W58 2.29", "H81": "W58 1.85"}, "bader_charges_e": {"W58": 0.62, "C76": -0.42, "H81": -0.07, "sum over the atoms from the gas": -0.19}, "work_function_eV": 4.14, "dipole_e_Å": 0.6}, {"state": "the path's end", "is": "a minimum", "energy_eV": -1.14, "lengths_Å": {"C76–H81": 2.57, "H81–W58": 2.1, "C76–W58": 2.24}, "bonded_neighbours_Å": {"W58": "H81 2.10, O70 2.11, C76 2.24, 10 W at 2.62 to 3.31", "C76": "C77 1.47, C75 1.47, Ru73 2.22, W58 2.24, W54 2.48", "H81": "W57 1.84, W53 2.09, W58 2.10"}, "bader_charges_e": {"W58": 0.78, "C76": -0.54, "H81": -0.43, "sum over the atoms from the gas": -0.7}, "work_function_eV": 4.08, "dipole_e_Å": 0.64, "other_bonds_since_the_reactants": "W53–H81, W54–C76 and W57–H81 formed"}], "vibrations_at_its_top": {"method": "r²SCAN+rVV10, harmonic, with imaginary wavenumbers written as negative", "moving_atoms": "C10H10Ru", "zero_point_energy_less_the_reactants_eV": -0.14, "wavenumbers_per_cm": [3244, 3239, 3237, 3229, 3227, 3223, 3216, 3212, 3210, 1537, 1438, 1433, 1419, 1408, 1377, 1372, 1354, 1294, 1271, 1177, 1123, 1115, 1072, 1068, 1065, 1057, 1019, 1008, 1003, 910, 901, 899, 883, 863, 853, 847, 842, 839, 829, 820, 820, 817, 801, 618, 614, 573, 571, 436, 424, 408, 407, 376, 332, 224, 191, 145, 136, 75, 60, 57, 30, 21, -1050]}, "positions_Å": {"the saddle": "W58 8.07 7.76 12.80; Ru73 8.46 7.24 16.87; C74 6.30 7.43 17.07; C75 6.60 6.77 15.86; C76 7.32 7.67 14.97; C77 7.55 8.87 15.77; C78 6.88 8.73 17.02; H79 5.73 7.01 17.89; H80 6.31 5.76 15.62; H81 8.19 6.69 14.31; H82 8.10 9.74 15.46; H83 6.83 9.48 17.79; C84 9.32 5.65 18.10; C85 9.44 6.90 18.77; C86 10.26 7.76 17.98; C87 10.64 7.04 16.81; C88 10.06 5.73 16.89; H89 8.76 4.79 18.45; H90 8.98 7.16 19.72; H91 10.54 8.78 18.22; H92 11.25 7.42 16.01; H93 10.17 4.96 16.15", "the path's end": "W53 6.36 5.13 12.70; W54 5.47 7.74 12.76; W57 9.03 5.23 12.69; W58 8.09 7.81 12.84; Ru73 7.93 8.37 16.68; C74 5.76 8.05 16.76; C75 6.34 7.33 15.68; C76 6.93 8.26 14.70; C77 6.75 9.57 15.33; C78 6.02 9.44 16.55; H79 5.24 7.62 17.60; H80 6.30 6.26 15.58; H81 7.85 6.01 13.88; H82 7.18 10.52 15.03; H83 5.73 10.25 17.20; C84 9.25 7.03 17.80; C85 8.76 8.06 18.66; C86 9.22 9.31 18.16; C87 9.98 9.06 16.98; C88 10.00 7.65 16.76; H89 9.07 5.97 17.90; H90 8.14 7.91 19.54; H91 9.02 10.28 18.59; H92 10.45 9.81 16.35; H93 10.46 7.14 15.93"}}, {"sort": "scission of one of its C–H bonds at the face's O", "equation": "RuCp₂ → C₁₀H₉Ru* + H*, by C–H scission, with the H going to the face's O", "reacting_bonds": {"where_the_path's_search_began": "at a C bonded to two C, one H and one Ru, with the molecule's H brought to an O atom bonded to three W, and its C to a W atom bonded to one O and ten W", "bonds_to_form": ["H81–O69"], "bonds_to_break": ["C76–H81"], "pairs_that_the_search_drew_together": ["C76–W58"]}, "outcome": "One saddle was found on the path.", "values": [{"quantity": "barrier, from the bound molecule to the highest saddle", "eV": {"r²SCAN+rVV10": 0.62, "optB88-vdW": 0.65, "rev-vdW-DF2": 0.58, "RPBE": 1.09}, "agreement": "The slab's 3 methods with dispersion span 0.07 eV, or 11% of r²SCAN+rVV10's value."}, {"quantity": "energy of the highest saddle, from the reactants apart", "eV": {"r²SCAN+rVV10": -0.18, "optB88-vdW": -0.11, "rev-vdW-DF2": -0.04, "RPBE": 1.44}, "agreement": "The slab's 3 methods with dispersion agree on the sign, and span 0.14 eV, or 78% of r²SCAN+rVV10's value. RPBE, without dispersion, has the opposite sign to r²SCAN+rVV10."}, {"quantity": "reaction energy with all the products on the surface, from the reactants apart", "eV": {"r²SCAN+rVV10": -0.5, "optB88-vdW": -0.36, "rev-vdW-DF2": -0.28, "RPBE": 1.26}, "agreement": "The slab's 3 methods with dispersion agree on the sign, and span 0.22 eV, or 44% of r²SCAN+rVV10's value. RPBE, without dispersion, has the opposite sign to r²SCAN+rVV10."}], "states": [{"state": "the saddle", "is": "a saddle", "energy_eV": -0.18, "lengths_Å": {"H81–O69": 1.67, "C76–H81": 1.64, "C76–W58": 3.57}, "angles_deg": {"C76–H81–O69": 113}, "imaginary_wavenumber_per_cm": 439, "bonded_neighbours_Å": {"W58": "O70 2.06, 10 W at 2.64 to 3.23", "O69": "W61 2.02, W62 2.04, W57 2.16", "C76": "C77 1.46, C75 1.46, Ru73 2.23, W57 2.25", "H81": "Ru73 1.65"}, "bader_charges_e": {"W58": 0.35, "O69": -1.17, "C76": -0.37, "H81": 0.16, "sum over the atoms from the gas": 0.19}, "work_function_eV": 3.13, "dipole_e_Å": 1.24, "other_bonds_since_the_reactants": "W57–C76 and Ru73–H81 formed"}, {"state": "the path's end", "is": "a minimum", "energy_eV": -0.5, "lengths_Å": {"H81–O69": 1.02, "C76–H81": 2.39, "C76–W58": 3.43}, "bonded_neighbours_Å": {"W58": "O70 2.07, 10 W at 2.64 to 3.22", "O69": "H81 1.02, W61 2.08, W62 2.13, W57 2.18", "C76": "C75 1.45, C77 1.45, W57 2.22, W53 2.66, Ru73 2.28", "H81": "O69 1.02"}, "bader_charges_e": {"W58": 0.36, "O69": -1.25, "C76": -0.48, "H81": 0.56, "sum over the atoms from the gas": 0.21}, "work_function_eV": 3.75, "dipole_e_Å": 0.85, "other_bonds_since_the_reactants": "W53–C76 and W57–C76 formed"}]}, {"sort": "scission of its Ru–C₅H₅ bond", "equation": "RuCp₂ → Ru(C₅H₅)* + C₅H₅*", "reacting_bonds": {"where_the_path's_search_began": "with the molecule's Ru brought to a W atom bonded to two O and ten W, and its C to a W atom bonded to one O and ten W", "bonds_to_break": ["Ru73–C74", "Ru73–C75", "Ru73–C76", "Ru73–C77", "Ru73–C78"], "pairs_that_the_search_drew_together": ["Ru73–W53", "C75–W57"]}, "outcome": "4 saddles were found on the path. Another proposed path has a saddle 0.87 eV lower in r²SCAN+rVV10, but was passed over, as its product was poorer or its other stages higher or not found. DFT relaxed another start to a lower form of the product than the path's end, and that gives the reaction energy. No way to it was joined.", "doubts": ["Some of these results are doubtful; see the notes after them."], "values": [{"quantity": "barrier, from the bound molecule to the highest saddle", "eV": {"r²SCAN+rVV10": 1.63, "optB88-vdW": 1.51, "rev-vdW-DF2": 1.61, "RPBE": 2.46}, "agreement": "The slab's 3 methods with dispersion span 0.12 eV, or 7% of r²SCAN+rVV10's value."}, {"quantity": "energy of the highest saddle, from the reactants apart", "eV": {"r²SCAN+rVV10": 0.84, "optB88-vdW": 0.75, "rev-vdW-DF2": 0.99, "RPBE": 2.81}, "agreement": "The slab's 3 methods with dispersion agree on the sign, and span 0.24 eV, or 29% of r²SCAN+rVV10's value. RPBE, without dispersion, has the same sign as r²SCAN+rVV10."}, {"quantity": "reaction energy with all the products on the surface, from the reactants apart", "eV": {"r²SCAN+rVV10": -1.04, "optB88-vdW": -0.89, "rev-vdW-DF2": -0.76, "RPBE": 1.49}, "agreement": "The slab's 3 methods with dispersion agree on the sign, and span 0.28 eV, or 27% of r²SCAN+rVV10's value. RPBE, without dispersion, has the opposite sign to r²SCAN+rVV10."}], "notes": ["Where two minima follow each other on the path, the saddle between them wasn't located. They can differ in conformation or in bonding."], "states": [{"state": "saddle 1", "is": "a saddle", "energy_eV": 0.84, "lengths_Å": {"Ru73–C74": 2.32, "Ru73–C75": 2.89, "Ru73–C76": 2.94, "Ru73–C77": 2.38, "Ru73–C78": 2.11, "Ru73–W53": 4.07, "C75–W57": 3.59}, "imaginary_wavenumber_per_cm": 69, "bonded_neighbours_Å": {"W53": "O65 2.04, O68 2.09, 10 W at 2.62 to 3.19", "W57": "O69 2.05, 10 W at 2.62 to 3.20", "Ru73": "8 C at 2.09 to 2.38", "C74": "H79 1.08, C75 1.42, C78 1.44, Ru73 2.32", "C75": "H80 1.08, C76 1.39, C74 1.42", "C76": "H81 1.09, C75 1.39, C77 1.44", "C77": "H82 1.08, C78 1.42, C76 1.44, Ru73 2.38", "C78": "H83 1.08, C77 1.42, C74 1.44, Ru73 2.11"}, "bader_charges_e": {"W53": 0.62, "W57": 0.38, "Ru73": 0.77, "C74": -0.13, "C75": -0.06, "C76": -0.1, "C77": -0.11, "C78": -0.11, "sum over the atoms from the gas": 0.21}, "work_function_eV": 4.05, "dipole_e_Å": 0.67}, {"state": "the products together on the surface", "bonded_neighbours_Å": {"W53": "O68 2.07, O65 2.11, Ru73 2.58, 10 W at 2.67 to 3.31", "W57": "O69 2.07, 10 W at 2.67 to 3.25, Ru73 2.75", "Ru73": "C86 2.25, C85 2.26, C84 2.31, C87 2.32, C88 2.36, W58 2.35, W53 2.58, W57 2.75, W54 2.87", "C74": "H79 1.10, C78 1.43, C75 1.48, W55 2.49, W59 2.54", "C75": "H80 1.09, C76 1.42, C74 1.48, W60 2.44", "C76": "H81 1.08, C77 1.39, C75 1.42", "C77": "H82 1.08, C76 1.39, C78 1.40", "C78": "H83 1.08, C77 1.40, C74 1.43"}, "bader_charges_e": {"W53": 0.69, "W57": 0.54, "Ru73": -0.04, "C74": -0.34, "C75": -0.23, "C76": 0.0, "C77": 0.01, "C78": -0.05}, "work_function_eV": 4.3, "dipole_e_Å": 0.49}], "notes_on_the_results": {"doubts": ["At saddle 1 none of the step's own bonds is clearly forming or breaking: each is either well beyond a bond's length or little changed by the unstable mode, in which H80 moves most. So it's either a very loose saddle or that of another motion on the way, such as a group's turning. Values that rest on it are this path's, and a better path may lie lower."]}}], "rates": {"about": "Rates are by transition-state theory, from each named method's energies on r²SCAN+rVV10's structures, with a value for each temperature. The spread is the range of the methods' logarithms. rev-vdW-DF2 and optB88-vdW are close kin, so their agreement shows little. Gases are ideal, with their translation, rigid rotation, symmetry number and spin. Calculated vibrations are r²SCAN+rVV10's harmonic ones, of the whole molecule and of the surface's light atoms that it engages. A small imaginary one counts as real, and any under 50 cm⁻¹ is raised to that. Estimated vibrations come from a rule of ours, which turns a gas's rigid motions into soft vibrations and is fitted to calculated ones, so their prefactors are only typical ones. On 919 calculated states, most of them outside that fit, it misses the free energy's thermal part by 12% on average (about 13-fold in a rate at 280 °C), and by far more with bulky ligands, so it's shifted to match a like calculated state where there is one. Every site is taken to cover 0.2 nm², to match the calculated one, to ignore its neighbours and to trap each molecule that strikes it while it's empty. Desorption follows from that by detailed balance. “At once” marks a constant over kT/h, about 10¹³ s⁻¹, where this theory fails and no spread is given. A reaction's rate is how fast an unreacted site is converted for good, if that were its only reaction. A product can fall back until its by-product leaves, or until a further step uses it up, which is assumed to take a second. Only the time that a site spends unreacted is counted, so a rate can exceed that step's. An H atom that splits off an arriving molecule on a metal is assumed not to return. The rate includes the wait for a molecule, so it can't exceed the collisions, and methods that all reach that limit may still differ on the barrier. Tunnelling, other conformers and a weakly bound molecule's free gliding are left out, so the spread isn't the whole error. These are single steps on an ideal face, and not rates of growth.", "celsius": [150, 250, 350, 450], "gas_pressure_Pa": 10, "log10_collisions_with_a_site_per_second": [4.2, 4.2, 4.1, 4.1], "the_whole_molecule": {"vibrations": "calculated", "entropy_of_adsorption_J_per_mol_K_at_250_C_and_1_bar": -155, "desorption": {"log10_prefactor_per_second_at_250_C": 16.1, "arrhenius_activation_energy_eV_at_250_C": {"r²SCAN+rVV10": 0.68, "rev-vdW-DF2": 0.51, "optB88-vdW": 0.65}, "log10_rate_constant_per_second": {"r²SCAN+rVV10": [7.9, 9.5, 10.5, 11.3], "rev-vdW-DF2": [10.0, 11.2, 11.9, 12.5], "optB88-vdW": [8.3, 9.8, 10.8, 11.5], "spread": [2.1, 1.7, 1.4, 1.2]}}, "log10_share_of_sites_taken_if_it_did_not_react": {"r²SCAN+rVV10": [-3.7, -5.3, -6.4, -7.2], "rev-vdW-DF2": [-5.7, -7.0, -7.8, -8.4], "optB88-vdW": [-4.1, -5.6, -6.7, -7.4], "spread": [2.0, 1.7, 1.4, 1.2]}}, "reactions": [{"equation": "RuCp₂ → C₁₀H₉Ru* + H*, by C–H scission, on the face's metal atoms", "note": "By r²SCAN+rVV10 at 150 °C its H could return within a second, so its rate holds only if that H is carried off.", "vibrations": "calculated", "over_its_transition_state_from_the_bound_molecule": {"log10_prefactor_per_second_at_250_C": 12.1, "arrhenius_activation_energy_eV_at_250_C": {"r²SCAN+rVV10": 0.51, "rev-vdW-DF2": 0.54, "optB88-vdW": 0.61}, "log10_rate_constant_per_second": {"r²SCAN+rVV10": [6.1, 7.2, 8.0, 8.6], "rev-vdW-DF2": [5.7, 7.0, 7.8, 8.4], "optB88-vdW": [4.8, 6.2, 7.2, 7.9], "spread": [1.3, 1.0, 0.8, 0.7]}}, "log10_reverse_rate_constant_per_second": {"r²SCAN+rVV10": [1.4, 3.7, 5.2, 6.3], "rev-vdW-DF2": [2.7, 4.7, 6.0, 7.0], "optB88-vdW": [2.9, 4.9, 6.2, 7.2], "spread": [1.5, 1.2, 1.0, 0.9]}, "log10_chance_that_a_colliding_molecule_reacts_before_it_leaves": {"r²SCAN+rVV10": [-1.8, -2.3, -2.5, -2.7], "rev-vdW-DF2": [-4.2, -4.2, -4.1, -4.1], "optB88-vdW": [-3.5, -3.6, -3.6, -3.6], "spread": [2.4, 1.9, 1.6, 1.4]}, "log10_rate_per_site_per_second_if_it_were_the_only_reaction": {"r²SCAN+rVV10": [2.4, 1.9, 1.6, 1.4], "rev-vdW-DF2": [0.0, 0.0, 0.0, 0.0], "optB88-vdW": [0.7, 0.6, 0.5, 0.5], "spread": [2.4, 1.9, 1.6, 1.4]}}, {"equation": "RuCp₂ → C₁₀H₉Ru* + H*, by C–H scission, with the H going to the face's O", "note": "By r²SCAN+rVV10 at 150 °C its product mostly falls back, so its rate rests on the assumed further step, and would be higher if that is quicker.", "vibrations": "calculated and estimated", "over_its_transition_state_from_the_bound_molecule": {"log10_prefactor_per_second_at_250_C": 12.1, "log10_rate_constant_per_second": {"r²SCAN+rVV10": [6.4, 7.5, 8.2, 8.8], "rev-vdW-DF2": [6.8, 7.8, 8.5, 9.0], "optB88-vdW": [6.0, 7.2, 8.0, 8.6], "spread": [0.8, 0.6, 0.5, 0.4]}}, "log10_rate_per_site_per_second_if_it_were_the_only_reaction": {"r²SCAN+rVV10": [-7.2, -8.4, -9.1, -9.6], "rev-vdW-DF2": [-9.8, -10.4, -10.8, -11.1], "optB88-vdW": [-8.8, -9.7, -10.2, -10.6], "spread": [2.6, 2.0, 1.7, 1.5]}}, {"equation": "RuCp₂ → Ru(C₅H₅)* + C₅H₅*", "vibrations": "calculated and estimated", "over_its_transition_state_from_the_bound_molecule": {"log10_prefactor_per_second_at_250_C": 12.1, "log10_rate_constant_per_second": {"r²SCAN+rVV10": [-6.4, -2.8, -0.4, 1.3], "rev-vdW-DF2": [-6.1, -2.6, -0.2, 1.5], "optB88-vdW": [-4.9, -1.6, 0.6, 2.2], "spread": [1.5, 1.2, 1.0, 0.9]}}, "log10_rate_per_site_per_second_if_it_were_the_only_reaction": {"r²SCAN+rVV10": [-10.1, -8.2, -6.8, -6.0], "rev-vdW-DF2": [-11.8, -9.6, -8.1, -7.6], "optB88-vdW": [-9.0, -7.3, -6.3, -6.7], "spread": [2.8, 2.3, 1.8, 1.6]}}]}, "run_times": ["placing of the adsorbate's starts, by geometry alone: 4 s on 4 vCPUs (AMD EPYC).", "relaxations with a learned potential, and not DFT, 2 runs (93 atoms): 3 to 59 s each on one shared H100.", "anneals by molecular dynamics, and relaxations with a learned potential, and not DFT, 4 runs (93 atoms): 26 to 69 s each on one shared H100.", "search for poses with the learned potential PET-MAD-S 1.6.0 and D3 (93 atoms): 1,107 s on 16 vCPUs (AMD EPYC).", "r²SCAN+rVV10 relaxation, with the learned potential PET-MAD choosing the steps, 15 runs (72 to 93 atoms): 156 to 1,956 s each on 16 vCPUs (AMD EPYC, Intel Xeon).", "r²SCAN+rVV10 single point, with a search for lower electronic states, 25 runs (72 to 93 atoms): 581 to 2,709 s each on 16 vCPUs (AMD EPYC, Intel Xeon).", "r²SCAN+rVV10 relaxation of a molecule in the DFT code, with the learned potential PET-MAD choosing the steps (21 atoms): 28 s on 8 vCPUs (AMD EPYC).", "r²SCAN+rVV10 single point of a molecule in the DFT code, with a search for lower electronic states (21 atoms): 63 s on 8 vCPUs (AMD EPYC).", "search for the step's paths with the learned potential PET-MAD and D3(BJ), 3 runs (93 atoms): 2,049 to 6,742 s each on 16 vCPUs (AMD EPYC).", "r²SCAN+rVV10 search for saddles and their ends in the DFT code, with the learned potential PET-MAD choosing the steps, 3 runs (93 atoms): 3,201 to 35,411 s each on 32 vCPUs (AMD EPYC, Intel Xeon).", "rev-vdW-DF2 single point of a molecule in the DFT code, with a search for lower electronic states (21 atoms): 24 s on 8 vCPUs (AMD EPYC).", "optB88-vdW single point of a molecule in the DFT code, with a search for lower electronic states (21 atoms): 28 s on 8 vCPUs (AMD EPYC).", "RPBE single point of a molecule in the DFT code, with a search for lower electronic states (21 atoms): 17 s on 8 vCPUs (AMD EPYC).", "rev-vdW-DF2 single point, with a search for lower electronic states, 4 runs (72 to 93 atoms): 310 to 1,155 s each on 16 vCPUs (AMD EPYC, Intel Xeon).", "optB88-vdW single point, with a search for lower electronic states, 4 runs (72 to 93 atoms): 371 to 1,203 s each on 16 vCPUs (AMD EPYC, Intel Xeon).", "RPBE single point, with a search for lower electronic states, 4 runs (72 to 93 atoms): 347 to 1,112 s each on 16 vCPUs (AMD EPYC, Intel Xeon).", "rev-vdW-DF2 single points on 3 structures in the DFT code, with a search for lower electronic states, 2 runs (93 atoms): 1,109 to 3,722 s each on 16 vCPUs (AMD EPYC, Intel Xeon).", "optB88-vdW single points on 3 structures in the DFT code, with a search for lower electronic states, 2 runs (93 atoms): 1,263 to 2,564 s each on 16 vCPUs (AMD EPYC, Intel Xeon).", "RPBE single points on 3 structures in the DFT code, with a search for lower electronic states, 2 runs (93 atoms): 1,512 to 4,261 s each on 16 vCPUs (AMD EPYC, Intel Xeon).", "rev-vdW-DF2 single points on 6 structures in the DFT code, with a search for lower electronic states (93 atoms): 3,013 s on 16 vCPUs (Intel Xeon).", "optB88-vdW single points on 6 structures in the DFT code, with a search for lower electronic states (93 atoms): 3,632 s on 16 vCPUs (Intel Xeon).", "RPBE single points on 6 structures in the DFT code, with a search for lower electronic states (93 atoms): 7,297 s on 16 vCPUs (Intel Xeon).", "r²SCAN+rVV10 force constants by finite differences in the DFT code, 10 runs (72 to 93 atoms): 540 to 12,896 s each on 16 vCPUs (AMD EPYC, Intel Xeon).", "r²SCAN+rVV10 force constants by finite differences in the DFT code (21 atoms): 819 s on 8 vCPUs (AMD EPYC)."]}